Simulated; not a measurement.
{"material": "amorphous SiO₂/largely crystalline HfO₂ with an oxide layer of 50% Ba and 50% La", "family": "dipole layers between amorphous silica and largely crystalline hafnia", "design": {"dopant": "Ba", "codopant": "La", "share": 50}, "added_cations_1e14_per_cm2": {"Ba": 3.63, "La": 3.63}, "method": "Learned potentials made this structure. NEP89 quenched the two films, and PET-MAD relaxed them, and then, with every mass set to 25 u, melted the middle of the stack at 5000 K, held it at 3200 K for 4.5 ps, cooled it to 1400 K in 9 ps and then to 100 K, and relaxed it. r²SCAN at 500 eV (PAW, Γ point, dipole correction) then relaxed it for up to 12 steps, towards 0.12 eV/Å. Atoms tagged 0 stayed where the potentials put them, and those tagged 2 moved as one body. The undoped stacks' and crystalline oxides' values were calculated beforehand in the DFT code, with the same PAW files. A threshold shift is the vacuum step of a blank, which is the same stack with a layer of HfO₂, less this stack's.", "check_against_measurements": "This method missed its check: for six elements, differences between mean shifts were 0.32 V off, where 0.25 was allowed and predicting no change gives 0.44. That supports a large change's direction, and not its size. The other quantities are unchecked. No measured shift was compared for Ba.", "limits": "There is no silicon channel, gate metal or fixed charge, and the layer was put at the interface by hand. The potentials have no explicit long-range electrostatics. PET-MAD's energies favour large dipoles more than r²SCAN's do, so it probably exaggerates differences between layers. The slab's free faces can set its gap. The melt's height is fixed by an assumed volume for each oxide, which the added thickness mostly repeats.", "note": "This is one small glass. Its step scatters from glass to glass by 0.6 to 1.2 V, depending on the layer, so only the mean of many is a prediction. A state's shares are as the DFT code divides it among the atoms, and another division would give other shares.", "zero_of_the_shifts": "The blank only adds HfO₂ to HfO₂, which should shift nothing, yet its vacuum step lies 0.26 ± 0.05 V from that of the stack with no layer, for an unknown cause. So the zero of these shifts is unsure by about that much, and those from the blank were mostly more negative than the measured ones.", "threshold_shift_of_all_cells_V": {"mean": -1.017, "standard_error": 0.071, "cells": 128, "mean_from_the_stack_with_no_layer": -0.752}, "r2SCAN": {"vacuum_step_hafnia_less_silica_eV": -0.214, "slab_gap_eV": 4.06, "highest_filled_state_shares": {"Si": 0.0, "O": 0.95, "Hf": 0.04, "Ba": 0.0, "La": 0.0}, "lowest_empty_state_shares": {"Si": 0.02, "O": 0.56, "Hf": 0.3, "Ba": 0.03, "La": 0.09}, "threshold_shift_V": -1.868, "largest_force_left_eV_per_angstrom": 0.095, "dopants": {"Ba": {"effective_coordination_number": 5.68, "oxygen_bond_angstrom": 2.702, "share_of_its_oxygens_on_Si": 0.6, "share_of_its_oxygens_on_Hf": 0.45}, "La": {"effective_coordination_number": 5.62, "oxygen_bond_angstrom": 2.41, "share_of_its_oxygens_on_Si": 0.38, "share_of_its_oxygens_on_Hf": 0.62}}, "Si_O_Si_bridges": 43, "oxygens_on_one_Si": 10, "O_O_bonds": 0}, "structure_from_the_learned_potentials": {"cell_angstrom": [10.5, 10.5, 30.0], "elements": "Si Si Si O O Si O Si O O O O O Si O Si O Si O O O Si O O Si O O O O O Si Si Si O Si Si O Si O O O O Si O Si O O O O O Si Si O O O Si Si O O O Si O O Si O O O O O O O O Hf O O O Hf O O O O O O O O O O O Hf Hf O O O O Hf O Hf Hf Hf Hf Hf O O O O Hf O Hf O Hf Hf O O O O Hf O O Hf O Hf Hf Hf O O Hf Hf O Hf Hf O O O O Hf O O O O O O O O O Ba O La La O O Ba O La O La Ba O O O O O Ba", "tags": "100000100111101010100010000011111100110000011010001111111110111101101000122212212212222111111221112121211212122211211122211221112212212111221221111111111111111111", "positions_angstrom": [[3.547, 4.624, 11.176], [4.351, 6.326, 9.02], [2.448, 8.462, 8.171], [2.838, 4.144, 6.331], [7.627, 9.33, 5.473], [5.653, 1.527, 7.92], [5.103, 0.807, 9.248], [7.677, 0.293, 6.167], [6.146, 0.677, 6.601], [0.454, 4.143, 12.96], [8.293, 7.338, 12.664], [3.833, 6.158, 10.562], [0.577, 5.939, 10.288], [7.079, 5.138, 6.273], [7.332, 9.071, 10.899], [1.261, 4.443, 6.58], [2.309, 3.943, 10.382], [0.442, 7.311, 6.521], [4.663, 9.272, 10.863], [1.574, 8.473, 6.787], [0.241, 3.421, 5.779], [9.214, 2.897, 6.096], [10.129, 2.273, 14.65], [8.537, 1.519, 5.436], [8.112, 7.9, 6.103], [5.745, 7.101, 8.861], [7.882, 7.853, 7.724], [10.353, 6.924, 7.972], [10.254, 3.433, 10.255], [1.822, 8.644, 15.004], [0.234, 7.32, 9.526], [8.322, 7.807, 11.119], [9.649, 3.349, 13.584], [8.921, 2.567, 12.265], [7.291, 6.694, 8.713], [4.309, 4.074, 7.009], [7.226, 7.269, 15.091], [6.863, 7.148, 13.55], [3.362, 9.729, 8.519], [4.557, 2.524, 7.321], [8.149, 4.062, 5.711], [8.451, 0.153, 7.585], [8.473, 1.536, 8.454], [9.753, 8.175, 10.491], [3.961, 10.398, 9.891], [7.405, 5.312, 7.865], [1.496, 8.326, 9.476], [3.285, 7.091, 8.085], [7.002, 2.208, 8.523], [9.685, 7.836, 5.669], [6.033, 9.534, 11.771], [9.845, 2.081, 11.009], [7.889, 6.522, 10.191], [2.938, 5.0, 12.681], [2.939, 0.71, 10.842], [2.601, 10.054, 14.894], [2.08, 1.119, 12.171], [9.005, 1.214, 9.947], [2.128, 10.46, 13.294], [4.376, 4.826, 8.444], [1.989, 3.916, 13.516], [8.523, 4.363, 14.09], [2.532, 2.478, 12.923], [0.904, 4.43, 9.784], [0.984, 4.418, 8.2], [4.821, 3.721, 11.16], [6.012, 0.501, 12.371], [9.368, 2.627, 7.694], [5.932, 8.435, 12.988], [7.318, 6.586, 5.538], [1.026, 5.926, 5.943], [5.529, 4.662, 6.083], [5.768, 0.665, 14.487], [3.901, 6.342, 22.741], [6.388, 1.096, 24.5], [3.901, 9.842, 22.743], [6.675, 2.828, 20.402], [6.431, 6.343, 22.543], [1.184, 6.338, 22.564], [5.281, 4.577, 20.914], [6.387, 4.594, 24.497], [3.589, 1.089, 24.561], [2.452, 0.915, 20.013], [8.828, 8.09, 24.563], [1.143, 4.589, 24.52], [6.388, 8.099, 24.493], [9.158, 2.836, 22.749], [7.807, 1.071, 20.679], [6.603, 9.934, 20.387], [4.156, 7.836, 19.336], [5.268, 8.051, 20.931], [0.073, 4.663, 20.844], [7.829, 4.567, 20.693], [6.43, 9.849, 22.539], [2.44, 6.34, 24.144], [7.762, 8.134, 20.496], [1.387, 6.326, 20.407], [9.328, 4.61, 19.137], [10.275, 1.087, 23.044], [9.248, 1.084, 19.112], [7.681, 9.841, 24.128], [4.202, 9.825, 14.688], [1.185, 9.841, 22.563], [5.433, 3.124, 18.753], [2.513, 8.3, 20.346], [2.44, 2.838, 24.143], [8.103, 6.263, 18.823], [10.272, 4.587, 23.046], [8.1, 2.863, 18.908], [7.681, 6.34, 24.13], [2.44, 9.84, 24.144], [9.157, 9.838, 22.747], [2.868, 6.262, 18.879], [0.046, 1.107, 20.938], [6.432, 2.839, 22.541], [1.538, 2.749, 20.403], [7.456, 10.282, 14.879], [9.677, 4.414, 17.121], [7.68, 2.837, 24.13], [3.588, 8.09, 24.56], [5.019, 4.592, 23.024], [4.02, 4.588, 19.291], [6.801, 6.284, 20.424], [1.185, 2.834, 22.561], [3.903, 2.841, 22.745], [9.278, 8.047, 19.054], [1.234, 9.885, 20.507], [0.108, 6.421, 18.885], [5.018, 8.094, 23.022], [5.02, 1.092, 23.024], [2.744, 3.152, 18.545], [1.144, 8.091, 24.521], [8.827, 4.587, 24.561], [0.034, 8.034, 20.917], [10.274, 8.09, 23.046], [5.994, 5.89, 13.103], [5.116, 9.428, 18.634], [5.967, 2.601, 14.295], [1.144, 1.091, 24.521], [8.83, 1.086, 24.562], [9.052, 8.293, 17.057], [9.158, 6.339, 22.751], [3.587, 4.591, 24.559], [5.29, 1.067, 20.715], [3.389, 7.596, 13.067], [2.592, 4.52, 20.732], [0.893, 2.786, 16.701], [6.862, 9.027, 16.735], [0.556, 1.23, 11.622], [2.226, 0.677, 15.996], [9.826, 6.352, 15.56], [7.822, 9.995, 18.731], [6.613, 3.722, 12.507], [9.505, 1.272, 17.146], [4.167, 1.191, 18.224], [9.992, 10.202, 15.247], [0.146, 2.792, 19.024], [5.389, 6.269, 18.914], [5.663, 0.844, 16.536], [10.481, 9.815, 18.98], [2.003, 4.18, 15.073], [7.514, 2.991, 16.396]]}, "structure_after_r2SCAN": {"cell_angstrom": [10.5, 10.5, 30.0], "elements": "Si Si Si O O Si O Si O O O O O Si O Si O Si O O O Si O O Si O O O O O Si Si Si O Si Si O Si O O O O Si O Si O O O O O Si Si O O O Si Si O O O Si O O Si O O O O O O O O Hf O O O Hf O O O O O O O O O O O Hf Hf O O O O Hf O Hf Hf Hf Hf Hf O O O O Hf O Hf O Hf Hf O O O O Hf O O Hf O Hf Hf Hf O O Hf Hf O Hf Hf O O O O Hf O O O O O O O O O Ba O La La O O Ba O La O La Ba O O O O O Ba", "tags": "100000100111101010100010000011111100110000011010001111111110111101101000122212212212222111111221112121211212122211211122211221112212212111221221111111111111111111", "positions_angstrom": [[3.584, 4.563, 11.157], [4.351, 6.326, 9.02], [2.448, 8.462, 8.171], [2.838, 4.144, 6.331], [7.627, 9.33, 5.473], [5.653, 1.527, 7.92], [5.122, 0.78, 9.234], [7.677, 0.293, 6.167], [6.146, 0.677, 6.601], [0.477, 4.046, 12.988], [8.362, 7.258, 12.645], [3.847, 6.117, 10.562], [0.615, 5.907, 10.288], [7.079, 5.138, 6.273], [7.393, 9.033, 10.886], [1.261, 4.443, 6.58], [2.352, 3.896, 10.342], [0.442, 7.311, 6.521], [4.731, 9.216, 10.832], [1.574, 8.473, 6.787], [0.241, 3.421, 5.779], [9.214, 2.897, 6.096], [10.212, 2.115, 14.638], [8.537, 1.519, 5.436], [8.112, 7.9, 6.103], [5.745, 7.101, 8.861], [7.882, 7.853, 7.724], [10.353, 6.924, 7.972], [10.286, 3.398, 10.264], [1.961, 8.467, 14.961], [0.263, 7.288, 9.529], [8.367, 7.762, 11.114], [9.693, 3.213, 13.615], [8.954, 2.476, 12.278], [7.291, 6.694, 8.713], [4.309, 4.074, 7.009], [7.304, 7.167, 15.073], [6.946, 7.066, 13.534], [3.362, 9.729, 8.519], [4.557, 2.524, 7.321], [8.149, 4.062, 5.711], [8.451, 0.153, 7.585], [8.473, 1.536, 8.454], [9.802, 8.138, 10.511], [4.003, 10.352, 9.895], [7.405, 5.312, 7.865], [1.512, 8.306, 9.474], [3.285, 7.091, 8.085], [7.002, 2.208, 8.523], [9.685, 7.836, 5.669], [6.089, 9.475, 11.758], [9.87, 2.037, 11.003], [7.926, 6.501, 10.164], [2.956, 4.898, 12.66], [2.993, 0.638, 10.868], [2.674, 9.91, 14.833], [2.086, 1.023, 12.166], [9.008, 1.197, 9.934], [2.07, 10.362, 13.287], [4.376, 4.826, 8.444], [2.023, 3.813, 13.51], [8.556, 4.196, 14.158], [2.553, 2.382, 12.903], [0.934, 4.395, 9.788], [0.984, 4.418, 8.2], [4.881, 3.693, 11.161], [6.073, 0.436, 12.366], [9.368, 2.627, 7.694], [6.022, 8.356, 12.96], [7.318, 6.586, 5.538], [1.026, 5.926, 5.943], [5.529, 4.662, 6.083], [5.874, 0.494, 14.501], [4.136, 6.043, 22.756], [6.624, 0.797, 24.515], [4.136, 9.543, 22.758], [6.9, 2.534, 20.426], [6.666, 6.044, 22.558], [1.419, 6.039, 22.579], [5.516, 4.282, 20.929], [6.623, 4.295, 24.512], [3.824, 0.789, 24.576], [2.676, 0.641, 20.065], [9.063, 7.791, 24.578], [1.378, 4.29, 24.535], [6.624, 7.8, 24.508], [9.393, 2.536, 22.764], [8.037, 0.773, 20.706], [6.837, 9.638, 20.419], [4.384, 7.542, 19.339], [5.486, 7.743, 20.937], [0.311, 4.363, 20.85], [8.058, 4.281, 20.708], [6.665, 9.55, 22.554], [2.675, 6.04, 24.159], [7.989, 7.846, 20.526], [1.61, 6.05, 20.414], [9.54, 4.322, 19.17], [10.511, 0.788, 23.059], [9.482, 0.796, 19.136], [7.916, 9.541, 24.143], [4.258, 9.724, 14.54], [1.42, 9.541, 22.578], [5.655, 2.833, 18.771], [2.741, 8.011, 20.349], [2.675, 2.539, 24.158], [8.322, 5.987, 18.845], [10.508, 4.288, 23.061], [8.322, 2.564, 18.946], [7.916, 6.041, 24.146], [2.675, 9.54, 24.159], [9.393, 9.539, 22.762], [3.083, 5.968, 18.898], [0.268, 0.816, 20.946], [6.668, 2.539, 22.556], [1.748, 2.481, 20.421], [7.585, 10.138, 14.83], [9.838, 4.136, 17.144], [7.916, 2.538, 24.145], [3.823, 7.79, 24.575], [5.254, 4.293, 23.039], [4.239, 4.3, 19.318], [7.019, 5.995, 20.439], [1.42, 2.535, 22.576], [4.139, 2.542, 22.76], [9.496, 7.775, 19.077], [1.468, 9.595, 20.526], [0.33, 6.142, 18.892], [5.254, 7.794, 23.037], [5.256, 0.793, 23.039], [2.946, 2.867, 18.563], [1.379, 7.792, 24.536], [9.062, 4.288, 24.576], [0.26, 7.749, 20.924], [10.509, 7.791, 23.061], [6.051, 5.818, 13.093], [5.354, 9.126, 18.638], [6.004, 2.44, 14.388], [1.38, 0.792, 24.536], [9.066, 0.787, 24.577], [9.255, 8.043, 17.072], [9.393, 6.04, 22.766], [3.822, 4.292, 24.574], [5.517, 0.772, 20.711], [3.534, 7.437, 13.106], [2.827, 4.235, 20.762], [1.067, 2.543, 16.711], [7.073, 8.875, 16.767], [0.587, 1.158, 11.557], [2.316, 0.496, 15.967], [9.96, 6.103, 15.644], [8.066, 9.7, 18.776], [6.612, 3.596, 12.62], [9.693, 0.989, 17.15], [4.364, 0.915, 18.325], [10.104, 10.007, 15.166], [0.356, 2.51, 19.033], [5.607, 5.968, 18.928], [5.79, 0.545, 16.54], [10.725, 9.53, 18.99], [2.076, 4.055, 15.068], [7.681, 2.716, 16.462]]}, "run_times": ["melt and quench of 2 cells with the learned potential PET-MAD, 64 runs (162 atoms): 1,986 to 5,332 s each on 4 vCPUs (AMD EPYC, Intel Xeon).", "r²SCAN relaxation, 128 runs (162 atoms): 138 to 1,000 s each on 16 vCPUs (AMD EPYC, Intel Xeon).", "HSE06 single point, 4 runs (162 atoms): 457 to 751 s each on 16 vCPUs (AMD EPYC)."]}